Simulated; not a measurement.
{"formula": "SbO(AsO4)", "space_group": "P2_12_12_1", "property": "vacancy", "of": {"defect": "Sb vacancy", "charge": 0}, "method": {"name": "r²SCAN supercell, relaxed in a fixed cell", "program": "dft", "known_error": "In 25 pure metals the vacancy's energy was 0.3 eV from the measured one on average and up to 1.1 eV off, and five vacancies other than O's in compounds with a gap were 0.2 to 1.1 eV too low; no alloy or metallic compound was checked, and of magnetic compounds only two oxides, whose O vacancies were 0.3 and 0.9 eV too high."}, "notes": ["It is in a supercell of 84 atoms that repeats every 10.1 Å.", "In the compound the chemical potential of Sb is at most its element's, and wherever it is lower, the vacancy costs less by as much.", "Only the neutral defect was calculated, though in a crystal with a gap a charged one may cost less.", "The values leave out spin–orbit coupling.", "The remaining notes are on the crystal's structure and ground state.", "The gap in r²SCAN is typically 20 to 30% too narrow, by our tests."], "caution": "The crystal's structure or ground state is in some doubt; see the notes after the results.", "structure": {"cell": {"a": 4.923, "b": 8.789, "c": 9.215}, "sites": [["Sb", "4a", 0.1171, 0.152, 0.3972], ["As", "4a", 0.1069, 0.5291, 0.7879], ["O", "4a", 0.0503, 0.5011, 0.9675], ["O", "4a", 0.0797, 0.8243, 0.0283], ["O", "4a", 0.1778, 0.6123, 0.2454], ["O", "4a", 0.1869, 0.0201, 0.8061], ["O", "4a", 0.2226, 0.706, 0.7494]], "relaxed_in": "r²SCAN", "starting_structure": "a calculated one from the Materials Project"}, "values": {"formation_energy_with_its_atom_put_in_its_element_eV": 10.9, "the_same_with_no_atom_moved_eV": 14.52, "element_as": "rhombohedral Sb (space group R-3m)", "change_of_net_moment_muB": 1.0}, "ground_state": {"method": "r²SCAN", "program": "dft", "energy_above_hull_meV_per_atom": 0, "magnetic_order": "none"}, "notes_on_the_results": {"notes": ["Relaxing moves the nearest atoms: 6 O by between 0.18 Å inwards and 0.99 Å outwards. That counts only the distance from the site, and the whole move is up to 3.16 Å. The distances that shorten by 0.4 Å or more, to under 3.6 Å, are 1 O–O from 2.78 to 1.18 Å, 1 As–O from 3.41 to 1.73 Å, 1 As–Sb from 3.27 to 2.81 Å, 1 O–O from 2.73 to 2.04 Å, 1 As–O from 3.55 to 3.07 Å, 1 O–O from 4.29 to 2.73 Å and 15 more, which may include new bonds. Further out, 1 As and 1 O move by 0.6 to 0.8 Å.", "Some of its spins oppose each other, with up to 0.5 μB on one atom. The crystal's gap in r²SCAN is 2.82 eV, and the vacancy leaves 4.0 electrons in it, about 0.5 eV above the valence band, and 4.0 electrons in it, about 1.0 eV above the valence band, and 1.0 empty states in it, about 1.9 eV above the valence band. Further filled levels lie up to about 0.2 eV above the valence band.", "A learned potential (PET-OMat) gave DFT its first guess. It also pushed the atoms around this vacancy to look for other minima, and the lowest that it reached in that way led DFT to the form that counts. Such a search can miss a still lower one. Ten further starting structures for DFT had a new bond or two between the vacancy's anions, or one anion moved into the empty site. Those gave no clearly lower form. Also relaxed: the same site from the undistorted crystal, 0.65 eV higher (its largest move is O's 0.81 Å, its shortest new contact is O–O at 1.45 Å and its highest filled level lies about 1.0 eV above the valence band); the same site from a starting structure with bonded anions, 0.75 eV higher (its largest move is O's 1.00 Å, its shortest new contact is O–O at 1.28 Å and its highest filled level lies about 1.1 eV above the valence band); the same site from a starting structure with bonded anions, 0.83 eV higher (its largest move is O's 1.36 Å, its shortest new contact is O–O at 1.38 Å and its highest filled level lies about 1.1 eV above the valence band); the same site from a starting structure with bonded anions, 1.43 eV higher; the same site from a starting structure with an anion in the empty site, 1.88 eV higher; the same site from a starting structure with bonded anions, 2.13 eV higher; the same site from a starting structure with an anion in the empty site, 2.30 eV higher; the same site from a starting structure with bonded anions, 2.47 eV higher.", "The remaining notes are on the crystal's structure and ground state.", "Only estimates put some other structures of this formula higher, so one may still be lower. They rest partly on a stored DFT result in the DFT code's r²SCAN+rVV10, shifted by a fit to the scale of the DFT code's r²SCAN, and partly on a structure that a learned potential relaxed, and DFT didn't."]}, "run_times": {"this_property": ["The learned potential PET-OMat, relaxations of a supercell with a vacancy (83 atoms, 1 defect position): 5.2 min on 16 vCPUs (AMD EPYC).", "r²SCAN relaxation in a fixed cell, 25 runs (6 k-points): from 32 s (84 atoms, 8 steps) to 3.2 min (83 atoms, spin-polarised, 19 steps) on 16 vCPUs (AMD EPYC), summing to 40 min.", "r²SCAN single point, 26 runs (83 atoms, spin-polarised): from 30 s (6 k-points) to 90 s (18 k-points) on 16 vCPUs (AMD EPYC), summing to 21 min.", "r²SCAN single point, 2 runs (28 atoms): 22 s (18 k-points) and 53 s (54 k-points) on 4 vCPUs (AMD EPYC).", "Together these used 18 vCPU-hours.", "Its runs, timed or not, include those on the perfect crystal, but not any shared ones behind its element's energy."]}}